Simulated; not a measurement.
{"formula": "LaRhSi", "space_group": "P4/nmm", "property": "orbital make-up of the electronic states", "method": {"name": "r²SCAN, with Löwdin's projections of the states", "program": "our DFT code", "known_error": "In our tests on 61 crystals, our DFT code and VASP agreed within 0.05 eV on a centre and 1 point on a share nine times in ten, but another choice of orbitals often changes a share by 10 to 60% of itself, and typically moves a centre by 0.1 eV, or by 0.3 for an early metal's d and 0.7 for a metal's p."}, "notes": ["Our DFT code projects the states on free atoms' orbitals, made orthogonal by Löwdin's method, and our own script averages over energy, so counts and shares are approximate.", "A shell's centre is the mean energy of the middle 80% of its filled states, over all its element's atoms, and its marks are the means around their 10% and 90% points. Its count includes its share of the bonds, so a formally empty shell has one too.", "Energies are from the Fermi level, and states are counted down to −12 eV, or −17 for La 5d and Si 3p. A shell may have gaps between its marks, so its centre is a mean and needn't be a level. Weight in a distant band can pull a mark far out, and the centre too.", "Densities of states are of both spins, and are converged to about 5%, except beside narrow peaks and in dips. Those at the Fermi level are averaged over about 0.1 eV, so beside a steep edge they take in its tail.", "The rest of the states lies in shells that aren't named, such as most elements' outer s, or in no orbital, as between the atoms. Most metals' empty p shells aren't projected on, so their neighbours' counts and shares take in part of that weight.", "The d shell of La is wide enough to take in part of the neighbours' states, so its weight in the filled states and at the Fermi level can be too high.", "The f shell of La is empty in the free atom, so its count is mixed in from other states, and its weight in the filled states and at the Fermi level depends much on the projection."], "caution": "The crystal's structure or ground state is in some doubt; see the notes after the results.", "values": {"filled_shells": {"La 5d": {"electrons_per_atom": 2.2, "centre_eV": -2.1, "lower_mark_eV": -6.3, "upper_mark_eV": -0.5}, "La 4f": {"electrons_per_atom": 0.1, "centre_eV": -2.04, "lower_mark_eV": -5.3, "upper_mark_eV": -0.4}, "Rh 4d": {"electrons_per_atom": 8.3, "centre_eV": -3.5, "lower_mark_eV": -5.6, "upper_mark_eV": -1.8}, "Si 3p": {"electrons_per_atom": 2.7, "centre_eV": -3.34, "lower_mark_eV": -5.3, "upper_mark_eV": -1.0}}, "states_at_the_fermi_level_per_eV_per_atom": 0.16, "mean_states_per_eV_per_atom_in_ranges_from_the_fermi_level": {"−1.5 to 0 eV": 0.5, "−0.3 to 0 eV": 0.23, "0 to 0.3 eV": 0.35, "0 to 1.5 eV": 0.87}, "shares_at_the_fermi_level_percent": {"Rh 4d": 31, "Si 3p": 20, "La 5d": 17, "La 4f": 4, "the rest": 29}, "states_at_the_fermi_level_per_eV_per_atom_of_its_element": {"La 5d": 0.079, "La 4f": 0.018, "Rh 4d": 0.15, "Si 3p": 0.094}}, "structure": {"origin_choice": 2, "cell": {"a": 4.076, "c": 7.968}, "sites": [["La", "2c", 0.25, 0.25, 0.3103], ["Rh", "2a", 0.75, 0.25, 0], ["Si", "2c", 0.25, 0.25, 0.8354]], "relaxed_in": "r²SCAN", "starting_structure": "a calculated one from the Alexandria database"}, "ground_state": {"method": "r²SCAN", "program": "our DFT code", "energy_above_hull_meV_per_atom": 51, "magnetic_order": "none"}, "notes_on_the_results": {"notes": ["Within 1.5 eV of the Fermi level the density of states, per eV and atom and averaged over about 0.1 eV, is highest (1.64) at +0.40 eV. It stays above half of that from +0.23 to +1.18 eV. Within 1.5 eV of the Fermi level it is lowest (0.13) at +0.05 eV.", "The remaining notes are on the crystal's structure and ground state.", "The crystal lies 51 meV per atom above another structure of this formula, one from the Materials Project in space group P2_13.", "The ground state's bands, in r²SCAN, touch or overlap only slightly, and that functional can close a real gap."]}, "run_times": {"this_property": ["Our DFT code, r²SCAN single point with density of states (6 atoms, 405 k-points, 2,304-point k-mesh for the density of states): 70 s on 4 vCPUs (Intel Xeon)."]}}